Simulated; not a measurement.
{"formula": "CrPt3", "space_group": "Pm-3m", "property": "relaxed structure and ground state", "method": {"name": "BLYP", "program": "dft", "in_general": "The crystal is relaxed with density functional theory in a plane-wave PAW code, using BLYP, a GGA functional, with spin. DFT starts from a learned potential's guess (PET-MAD or PET-OMat) where that lies near the starting structure, and from the starting structure too where the guess goes far. A few collinear magnetic orders are tried wherever a moment survives, and the relaxation keeps the starting symmetry unless such an order lowers it. All this is at 0 K, for perfectly ordered crystals, without zero-point energy, spin–orbit coupling, a Hubbard U or long-range dispersion forces."}, "caution": "Some of these results are doubtful; see the notes after them.", "values": {"volume_Å3_per_atom": 15.87, "density_g_per_cm3": 16.67, "formation_energy_eV_per_atom": -0.256, "band_gap_eV": 0.0, "magnetic_order": "ferromagnetic", "net_spin_moment_μB_per_formula_unit": 2.74, "largest_atomic_spin_moment_μB": 2.84}, "structure": {"cell": {"a": 3.989}, "sites": [["Cr", "1a", 0, 0, 0], ["Pt", "3c", 0, 0.5, 0.5]], "relaxed_in": "BLYP", "starting_structure": "a measured one from the Crystallography Open Database", "before_relaxation": {"space_group": "Pm-3m", "cell": {"a": 3.873}, "sites": [["Cr", "1a", 0, 0, 0], ["Pt", "3c", 0, 0.5, 0.5]]}}, "measured": ["Measured at an unlisted temperature: a = 3.873 Å (Bronger and Klemm, Zeitschrift für anorganische und allgemeine Chemie 319, 58, 1962; COD 1524103). The relaxed volume is 9.3% larger."], "notes_on_the_results": {"notes": ["Relaxed CrPt₃: space group Pm-3m, 4 atoms in the primitive cell, 15.87 Å³ per atom, 16.67 g/cm³", "Neighbours: Cr has 12 Pt at 2.82 Å [cuboctahedron]. Pt has 4 Cr at 2.82 Å and 8 Pt at 2.82 Å [cuboctahedron]. The shortest Cr–Cr distance is 3.99 Å.", "Formation energy: −0.256 eV per atom, from antiferromagnetic bcc Cr (space group Im-3m) and fcc Pt (space group Fm-3m).", "Magnetism: ferromagnetic, with a net moment of 2.74 μB per formula unit (μ₀M = 0.503 T). The moments within atomic spheres, whose radii are about 0.4 of each atom's shortest bond and so grow with it, are Cr 2.84, Pt −0.06 μB.", "This is the lowest state found from six collinear starts. On the structure relaxed from parallel spins, rougher runs with fewer k-points give the states these energies in meV per Cr, by the share of Cr–Cr pairs that are opposed: all at 3.99 Å, −0.8; parallel, 0; 1/6 at 3.99 Å, +14.5; 1/3 at 3.99 Å, +106. With each relaxed and with the full k-points, the best other state lies 10.1 meV per Cr higher. The list leaves out further states, from +128 up.", "By our own fit to the orders' energies, the couplings compete. So a non-collinear order, which this search leaves out, may be lower.", "Band gap (BLYP): none, so it is a metal. The density of states at the Fermi level, averaged over about 0.1 eV, is 1.54 per eV per atom. Its spin polarisation is 57%, in favour of the majority spin."], "on_the_method": {"caveats": ["By our own fit to the orders' energies, the couplings compete. So a non-collinear order, which this search leaves out, may be lower."]}}, "run_times": {"this_calculation": ["BLYP single point, 11 runs: from 4 s (4 atoms, 128 k-points, spin-polarised) to 29 s (16 atoms, 256 k-points, spin-polarised, light settings) on 4 vCPUs (Intel Xeon), summing to 1.8 min.", "BLYP single point (16 atoms, 864 k-points, spin-polarised): 19 s on 16 vCPUs (AMD EPYC).", "BLYP relaxation, 3 runs (spin-polarised): from 10 s (8 atoms, 7×7×7 k-mesh, 5 steps) to 21 s (4 atoms, 686 k-points, 5 steps) on 4 vCPUs (Intel Xeon), summing to 47 s.", "BLYP relaxation (16 atoms, 196 k-points, spin-polarised, 5 steps): 16 s on 16 vCPUs (AMD EPYC).", "BLYP relaxation (8 atoms, 7×7×7 k-mesh, spin-polarised, 4 steps): 43 s on 16 vCPUs (AMD EPYC).", "BLYP single point, 2 runs (8 atoms, 9×9×9 k-mesh, spin-polarised): 26 to 37 s each on 16 vCPUs (Intel Xeon).", "BLYP single point with band energies (4 atoms, 3,456 k-points, bands at 140 k-points, spin-polarised): 14 s on 4 vCPUs (Intel Xeon).", "Together these used 49 vCPU-minutes."]}}